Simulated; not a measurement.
{"formula": "HoCuS2", "space_group": "Pnma", "property": "orbital make-up of the electronic states", "method": {"name": "r²SCAN, with Löwdin's projections of the states", "program": "our DFT code", "known_error": "In our tests on 61 crystals, our DFT code and VASP agreed within 0.05 eV on a centre and 1 point on a share nine times in ten, but another choice of orbitals often changes a share by 10 to 60% of itself, and typically moves a centre by 0.1 eV, or by 0.3 for an early metal's d and 0.7 for a metal's p."}, "notes": ["Our DFT code projects the states on free atoms' orbitals, made orthogonal by Löwdin's method, and our own script averages over energy, so counts and shares are approximate.", "A shell's centre is the mean energy of the middle 80% of its filled states, over all its element's atoms, and its marks are the means around their 10% and 90% points. Its count includes its share of the bonds, so a formally empty shell has one too.", "Energies are from the valence-band top, and states are counted down to −12 eV, or −17 for Ho 5d and S 3p. A shell may have gaps between its marks, so its centre is a mean and needn't be a level. Weight in a distant band can pull a mark far out, and the centre too.", "The shares of the highest filled and the lowest empty state are means over any states that are degenerate with them. Those within 0.3 eV can differ, since a flatter band nearby can outweigh that state.", "The rest of the states lies in shells that aren't named, such as most elements' outer s, or in no orbital, as between the atoms. Most metals' empty p shells aren't projected on, so their neighbours' counts and shares take in part of that weight.", "The d shell of Ho is wide enough to take in part of the neighbours' states, so its weight in the filled states can be too high.", "The remaining notes are on the crystal's structure and ground state.", "Ho is calculated as trivalent, with its 4f electrons held in the core, so their moment and levels are left out. Its PAW file is pslibrary's, regenerated with an added f projector that was set by agreement with VASP.", "r²SCAN puts Cu's and Ag's filled d levels too high, so such a compound's gap is typically 0.6 to 1.1 eV too narrow, and can close."], "structure": {"cell": {"a": 13.345, "b": 3.925, "c": 6.225}, "sites": [["Ho", "4c", 0.1342, 0.25, 0.0009], ["Cu", "4c", 0.4562, 0.25, 0.1225], ["S", "4c", 0.2965, 0.25, 0.258], ["S", "4c", 0.4606, 0.25, 0.7452]], "relaxed_in": "r²SCAN", "starting_structure": "a measured one from the Crystallography Open Database"}, "values": {"filled_shells": {"Ho 5d": {"electrons_per_atom": 1.9, "centre_eV": null, "lower_mark_eV": null, "upper_mark_eV": -1.0}, "Cu 3d": {"electrons_per_atom": 9.7, "centre_eV": -1.86, "lower_mark_eV": -3.7, "upper_mark_eV": -0.6}, "S 3p": {"electrons_per_atom": 4.8, "centre_eV": -3.28, "lower_mark_eV": -5.2, "upper_mark_eV": -0.8}}, "shares_within_0.3_eV_of_the_valence_band_top_percent": {"S 3p": 50, "Cu 3d": 44, "Ho 5d": 3, "the rest": 2}, "shares_within_0.3_eV_of_the_conduction_band_bottom_percent": {"Ho 5d": 67, "S 3p": 10, "Cu 3d": 7, "the rest": 17}, "shares_of_the_highest_filled_state_percent": {"S 3p": 55, "Cu 3d": 43, "Ho 5d": 1, "the rest": 1}, "shares_of_the_lowest_empty_state_percent": {"Ho 5d": 66, "S 3p": 9, "Cu 3d": 6, "the rest": 19}}, "ground_state": {"method": "r²SCAN", "program": "our DFT code", "energy_above_hull_meV_per_atom": 0, "magnetic_order_without_4f_moments": "none"}, "notes_on_the_results": {"notes": ["Part of Ho 5d lies far down, among the s bands, which pull its lower mark down to −12.6 eV, and can pull its centre too, which comes out at −4.21 eV, so neither is given as a value."]}, "run_times": {"this_property": ["Our DFT code, r²SCAN single point with density of states (16 atoms, 84 k-points, 630-point k-mesh for the density of states): 34 s on 16 vCPUs (AMD EPYC)."]}}